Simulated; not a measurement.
{"guest": "H", "face": "CoSi₂(111)", "about": "H on the face and between the atoms under it. That bears on whether it gathers at the face of a growing film of CoSi2, or is buried in it. The face was cut from the crystal with a = 5.35 Å, with Si outermost. ", "coverage": "1 H atom in the cell, or 2.0 on each nm²", "method": "Plane-wave PAW DFT in VASP 6.6.1, with its usual datasets at 450 eV. rev-vdW-DF2 made the structures, from the proposals of the learned potential PET-MAD. RPBE, BEEF-vdW and r²SCAN+rVV10 are single points on those, with all lengths scaled to each one's own lattice. The face is an ideal one, in a small cell with no other defect, and energies are electronic unless they say otherwise. The slab is Co16Si32, 10.7 Å thick with its lowest 12 atoms held, in a cell of 0.50 nm² by 24.3 Å. Its k-mesh is 3×3 for structures and 5×5 for energies, which are extrapolated from a Gaussian smearing of 0.2 eV, and have a dipole correction. The slab's runs have no spin, and each state was tested for a magnet from one start in rev-vdW-DF2. Against rev-vdW-DF2's, lengths are +0.7% in RPBE, +0.2% in BEEF-vdW, -0.7% in r²SCAN+rVV10. A depth is measured from the surface that a ball of radius 4 Å traces as it rolls over the film's nuclei. An atom is on the face where that is negative, shallow down to 2.58 Å, and deep from there to 5.16 Å.", "search": "PET-MAD relaxed 167 starts of the atom, on the face and under it, and found 9 minima that leave the other atoms on their sites. DFT relaxed the lowest few of each zone. A zone's state is the lowest that ended there. Any structure in which whole planes of the film had slid was set aside, even if lower, since these values are for the unfaulted film. PET-MAD then tried 11 bands between near minima, and 48 pushes of the atom. A top is the highest saddle that DFT converged on the lowest route that was found between two states, and was followed down on both sides. A route may begin at any site on the face whose depth is less than −0.8 Å, since moves along the face are taken to be easier. A lower state or route may exist, and a hop this near the face needn't have the bulk's barrier.", "known_errors": ["Our check against measurements, mostly quoted ones, had only lone atoms in pure metals, with no halogen and only two on a lattice site. It added the interstitials' zero-point energies. For the deepest H's energy against the enthalpy of solution in the bulk, in 14 cases (H), rev-vdW-DF2 was off by a mean 0.11 eV (24% of their mean size), and by 21% in the changes between them, which met our mark. The first figure is 42% in RPBE, 52% in BEEF-vdW and 23% in r²SCAN+rVV10. For the face's state against the deepest, beside the enthalpy of segregation, in 15 cases (C, S, Si and H), rev-vdW-DF2 was off by a mean 0.29 eV (23% of their mean size), and by 56% in the changes between them, which missed our mark. The first figure is 25% in RPBE, 25% in BEEF-vdW and 30% in r²SCAN+rVV10. Those on a lattice site were off by 0.70 eV (50%) and 0.75 eV (79%), against measurements that we had marked beforehand as weak.", "For the barriers against measured ones, most of which are of diffusion in the bulk and were set beside the inner hop's, in 15 cases (C, H, N and O), rev-vdW-DF2 was off by a mean 0.24 eV (18% of their mean size), and by 34% in the changes between them, which missed our mark. The first figure is 17% in RPBE, 19% in BEEF-vdW and 19% in r²SCAN+rVV10.", "In random samples, the differences between a case's states and tops moved by a mean 0.01 eV (1% of their mean size) and at most 0.10 eV, in 174 cases, with two more k-points each way in rev-vdW-DF2. Lone atoms' formation energies then moved by a mean 0.01 eV (1% of their mean size) and at most 0.14 eV, in 171 cases. The Bader charges' grid wasn't tested.", "Our DFT code, a second code with its own datasets, differed on the energies between states and tops by a mean 0.02 eV (1% of their mean size) and at most 0.14 eV, in 122 cases, and in r²SCAN+rVV10 by a mean 0.02 eV (1% of their mean size) and at most 0.15 eV, in 122 cases. It didn't repeat the formation energies.", "On lattice sites, a larger slab moved those differences in rev-vdW-DF2 by a mean 0.11 eV (13% of their mean size) and at most 0.53 eV, in 18 cases, and the formation energies by a mean 0.09 eV (5% of their mean size) and at most 0.59 eV, in 20 cases.", "Between the atoms, a larger slab moved those differences in rev-vdW-DF2 by a mean 0.08 eV (4% of their mean size) and at most 0.37 eV, in 9 cases, and the formation energies by a mean 0.05 eV (4% of their mean size) and at most 0.20 eV, in 9 cases.", "With three times the starts, on the same potential, 1 of 119 states and 1 of 15 tops were new or over 0.05 eV lower."], "states": {"on the face": {"formation_energy_eV": {"from": "½ H2, in the gas", "rev-vdW-DF2": -0.36, "RPBE": -0.25, "BEEF-vdW": -0.21, "r²SCAN+rVV10": -0.52, "range": "0.31 eV, 93% of their mean size", "signs": "agree"}, "in_rev-vdW-DF2": {"depth_Å": -1.35, "height_over_the_clean_face's_outermost_atoms_Å": 0.86, "nearest_neighbours_Å": {"Co": [1.61], "Si": [1.73]}, "bader_charge_e": -0.38, "largest_move_of_a_film_atom_Å": 0.12, "strain_energy_of_the_film_without_its_guests_on_the_structures_mesh_eV": 0.07, "wavenumbers_cm-1": "480 888 1493", "it_and_its_neighbours_Å": "H 0.00 0.00 0.86; Co -0.01 -0.74 -0.57; Si -0.01 1.50 0.01"}}, "shallow": {"formation_energy_eV": {"from": "½ H2, in the gas", "rev-vdW-DF2": 0.77, "RPBE": 0.89, "BEEF-vdW": 0.95, "r²SCAN+rVV10": 0.78, "range": "0.18 eV, 21% of their mean size", "signs": "agree"}, "energy_over_that_on_the_face_eV": {"rev-vdW-DF2": 1.13, "RPBE": 1.14, "BEEF-vdW": 1.16, "r²SCAN+rVV10": 1.3, "range": "0.17 eV, 14% of their mean size", "signs": "agree"}, "in_rev-vdW-DF2": {"depth_Å": 1.13, "height_over_the_clean_face's_outermost_atoms_Å": -1.49, "nearest_neighbours_Å": {"Co": [1.49], "Si": [1.87]}, "bader_charge_e": -0.32, "largest_move_of_a_film_atom_Å": 0.24, "strain_energy_of_the_film_without_its_guests_on_the_structures_mesh_eV": 0.22, "wavenumbers_cm-1": "608 812 1892", "it_and_its_neighbours_Å": "H 0.00 0.00 -1.49; Co -1.13 0.65 -0.76; Si 0.77 -0.44 0.16"}}, "deep": {"formation_energy_eV": {"from": "½ H2, in the gas", "rev-vdW-DF2": 0.87, "RPBE": 0.98, "BEEF-vdW": 1.05, "r²SCAN+rVV10": 0.87, "range": "0.18 eV, 19% of their mean size", "signs": "agree"}, "energy_over_that_on_the_face_eV": {"rev-vdW-DF2": 1.23, "RPBE": 1.23, "BEEF-vdW": 1.26, "r²SCAN+rVV10": 1.4, "range": "0.17 eV, 13% of their mean size", "signs": "agree"}, "in_rev-vdW-DF2": {"depth_Å": 4.17, "height_over_the_clean_face's_outermost_atoms_Å": -4.72, "nearest_neighbours_Å": {"Co": [1.47]}, "bader_charge_e": -0.25, "largest_move_of_a_film_atom_Å": 0.2, "strain_energy_of_the_film_without_its_guests_on_the_structures_mesh_eV": 0.19, "wavenumbers_cm-1": "588 604 2016", "it_and_its_neighbours_Å": "H 0.00 0.00 -4.72; Co -1.02 0.59 -3.83"}}}, "barriers": {"rates": "By transition-state theory for one atom, at kT/h over the highest in free energy of the top and the two states, with no tunnelling or count of equivalent paths. Only that atom vibrates, harmonically and as in rev-vdW-DF2, with modes under 50 cm⁻¹ raised to that. At a top it has the two modes across its own motion.", "°C": [200, 300, 400], "from the face to the shallow state": {"route": "PET-MAD's route has 1 saddle.", "inward": {"barrier_eV": {"rev-vdW-DF2": 1.29, "RPBE": 1.29, "BEEF-vdW": 1.29, "r²SCAN+rVV10": 1.45, "range": "0.16 eV, 12% of their mean size"}, "rev-vdW-DF2_zero_point_change_to_the_top_eV": -0.02, "rev-vdW-DF2_prefactor_at_300_°C_per_s": "8.0e+12", "log10_rate_constant_per_s": {"rev-vdW-DF2": [-0.7, 1.7, 3.4], "RPBE": [-0.7, 1.7, 3.4], "BEEF-vdW": [-0.7, 1.7, 3.4], "r²SCAN+rVV10": [-2.4, 0.3, 2.2], "range": [1.7, 1.4, 1.2]}}, "outward": {"barrier_eV": {"rev-vdW-DF2": 0.16, "RPBE": 0.15, "BEEF-vdW": 0.13, "r²SCAN+rVV10": 0.14, "range": "0.03 eV, 21% of their mean size"}, "rev-vdW-DF2_zero_point_change_to_the_top_eV": -0.04, "rev-vdW-DF2_prefactor_at_300_°C_per_s": "8.8e+12", "log10_rate_constant_per_s": {"rev-vdW-DF2": [11.7, 11.9, 12.1], "RPBE": [11.8, 12.0, 12.2], "BEEF-vdW": [12.0, 12.2, 12.4], "r²SCAN+rVV10": [11.8, 12.1, 12.2], "range": [0.3, 0.3, 0.3]}}, "top_in_rev-vdW-DF2": {"depth_Å": 0.59, "height_over_the_clean_face's_outermost_atoms_Å": -0.92, "nearest_neighbours_Å": {"Co": [1.61], "Si": [1.68, 1.71]}, "bader_charge_e": -0.52, "largest_move_of_a_film_atom_Å": 0.49, "strain_energy_of_the_film_without_its_guests_on_the_structures_mesh_eV": 0.53, "wavenumbers_cm-1": "1063 1551", "it_and_its_neighbours_Å": "H 0.00 0.00 -0.92; Co -1.57 0.22 -0.67; Si 0.23 1.54 -1.56; Si 0.27 -1.11 0.36"}, "minima_on_its_two_sides_in_rev-vdW-DF2": {"outer": {"is": "on the face", "depth_Å": -1.36, "eV_against_the_top_on_the_structures_mesh": -1.26}, "inner": {"is": "shallow", "depth_Å": 1.13, "eV_against_the_top_on_the_structures_mesh": -0.14}}}, "from the shallow state to the deep state": {"route": "PET-MAD's route has 3 saddles, of which DFT tried the highest 3.", "inward": {"barrier_eV": {"rev-vdW-DF2": 0.34, "RPBE": 0.3, "BEEF-vdW": 0.29, "r²SCAN+rVV10": 0.3, "range": "0.05 eV, 16% of their mean size"}, "rev-vdW-DF2_zero_point_change_to_the_top_eV": -0.08, "rev-vdW-DF2_prefactor_at_300_°C_per_s": "1.5e+13", "log10_rate_constant_per_s": {"rev-vdW-DF2": [10.3, 10.9, 11.3], "RPBE": [10.7, 11.2, 11.5], "BEEF-vdW": [10.8, 11.3, 11.6], "r²SCAN+rVV10": [10.7, 11.2, 11.6], "range": [0.5, 0.4, 0.3]}}, "outward": {"barrier_eV": {"rev-vdW-DF2": 0.24, "RPBE": 0.21, "BEEF-vdW": 0.19, "r²SCAN+rVV10": 0.21, "range": "0.05 eV, 24% of their mean size"}, "rev-vdW-DF2_zero_point_change_to_the_top_eV": -0.07, "rev-vdW-DF2_prefactor_at_300_°C_per_s": "1.3e+13", "log10_rate_constant_per_s": {"rev-vdW-DF2": [11.3, 11.6, 11.9], "RPBE": [11.5, 11.9, 12.1], "BEEF-vdW": [11.8, 12.1, 12.3], "r²SCAN+rVV10": [11.6, 11.9, 12.2], "range": [0.5, 0.5, 0.4]}}, "top_in_rev-vdW-DF2": {"height_over_the_clean_face's_outermost_atoms_Å": -3.81, "nearest_neighbours_Å": {"Si": [1.65, 1.66], "Co": [1.77, 1.78]}, "bader_charge_e": -0.55, "largest_move_of_a_film_atom_Å": 0.41, "strain_energy_of_the_film_without_its_guests_on_the_structures_mesh_eV": 0.59, "wavenumbers_cm-1": "306 1753", "it_and_its_neighbours_Å": "H 0.00 0.00 -3.81; Si 0.00 1.41 -4.68; Si 0.00 -1.28 -2.75; Co 1.77 0.06 -3.75; Co -1.78 0.06 -3.75"}, "minima_on_its_two_sides_in_rev-vdW-DF2": {"outer": {"is": "deep", "depth_Å": 4.16, "eV_against_the_top_on_the_structures_mesh": -0.23}, "inner": {"is": "deep", "depth_Å": 4.16, "eV_against_the_top_on_the_structures_mesh": -0.23}}}}, "run_times": ["rev-vdW-DF2 single points on a crystal at several volumes in VASP (3 atoms): 390 s on 16 vCPUs (AMD EPYC).", "RPBE single points on a crystal at several volumes in VASP (3 atoms): 37 s on 16 vCPUs (AMD EPYC).", "BEEF-vdW single points on a crystal at several volumes in VASP (3 atoms): 445 s on 16 vCPUs (AMD EPYC).", "r²SCAN+rVV10 single points on a crystal at several volumes in VASP (3 atoms): 148 s on 16 vCPUs (AMD EPYC).", "a search with the learned potential PET-MAD, 6 runs (48 to 49 atoms): 16 to 497 s each on 16 vCPUs (AMD EPYC).", "rev-vdW-DF2 relaxation of a slab in VASP, with the learned potential PET-MAD choosing the steps, 11 runs (48 to 49 atoms): 278 to 731 s each on 16 vCPUs (AMD EPYC).", "rev-vdW-DF2 single point on a slab in VASP, with Bader's charges by critic2, 9 runs (48 to 49 atoms): 359 to 617 s each on 16 vCPUs (AMD EPYC).", "RPBE, BEEF-vdW and r²SCAN+rVV10 single points on a slab in VASP, 6 runs (48 to 49 atoms): 1,640 to 2,764 s each on 16 vCPUs (AMD EPYC).", "rev-vdW-DF2 test for spin in VASP (48 atoms): 543 s on 16 vCPUs (Intel Xeon).", "rev-vdW-DF2 test for spin, force constants of a guest, and single point without it in VASP, 6 runs (49 atoms): 904 to 1,430 s each on 16 vCPUs (AMD EPYC).", "rev-vdW-DF2 search for a saddle in VASP, with the learned potential PET-MAD choosing the steps, 4 runs (49 atoms): 507 to 832 s each on 16 vCPUs (AMD EPYC).", "rev-vdW-DF2 relaxations from a saddle's two sides in VASP, with the learned potential PET-MAD choosing the steps (49 atoms): 1,315 s on 16 vCPUs (AMD EPYC).", "rev-vdW-DF2 band between two minima in VASP, with the learned potential PET-MAD choosing the steps (49 atoms): 11,735 s on 32 vCPUs (AMD EPYC).", "rev-vdW-DF2 relaxation of a molecule, and its single points in four functionals, in VASP (2 atoms): 132 s on 16 vCPUs (AMD EPYC)."]}